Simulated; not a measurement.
{"formula": "Ta2W3Mo2", "space_group": "R-3m", "property": "plasma frequency and Fermi velocity", "method": {"name": "r²SCAN", "program": "The DFT code and BoltzTraP2 26.3.1", "known_error": "In our tests on 28 metals, its plasma frequencies missed the measured ones by 13% in the median and were mostly too high, most of all in the magnets Fe and FeSn, at 1.7 and 2.6 times the measured."}, "notes": ["BoltzTraP2 interpolated the bands from 1513 irreducible k-points. The sums over the Fermi surface are at 300 K, without spin–orbit coupling. The plasma frequency is Drude's, unscreened. All electrons are taken to have one mean free path λ, which isn't calculated. Correlations that make electrons heavier are left out."], "structure": {"cell": {"a": 4.51, "c": 19.435}, "sites": [["Ta", "6c", 0, 0, 0.4266], ["W", "3a", 0, 0, 0], ["W", "6c", 0, 0, 0.1448], ["Mo", "6c", 0, 0, 0.2854]], "relaxed_in": "r²SCAN", "starting_structure": "a calculated one from the Alexandria database"}, "values": {"plasma_frequency_eV": 6.02, "rms_fermi_velocity_1e5_m_per_s": 7.71, "resistivity_times_mean_free_path_1e-16_ohm_m2": 11.0, "lowest_plasma_frequency_eV": 5.54, "highest_plasma_frequency_eV": 6.25, "resistivity_times_mean_free_path_along_best_axis_1e-16_ohm_m2": 10.6, "resistivity_times_mean_free_path_along_worst_axis_1e-16_ohm_m2": 11.9}, "ground_state": {"method": "r²SCAN", "program": "dft", "energy_above_hull_meV_per_atom": 12, "magnetic_order": "none"}, "notes_on_the_results": {"notes": ["The plasma frequency is 6.25 eV in the ab plane and 5.54 along c, with a root mean square of 6.02. On their own k-mesh, these sums have 0.38 states per eV and atom at the Fermi level.", "The resistivity times λ is 10.6 × 10⁻¹⁶ Ω m² in the ab plane and 11.9 along c, with a harmonic mean of 11.0."]}, "run_times": {"this_property": ["r²SCAN single point with band energies, 2 runs (7 atoms, 392 k-points): 11 s (bands at 80 k-points) and 17 s (bands at 213 k-points) on 4 vCPUs (AMD EPYC).", "r²SCAN single point with band energies, 5 runs (7 atoms, 392 k-points): from 10 s (bands at 512 k-points) to 18 s (bands at 1,513 k-points) on 16 vCPUs (AMD EPYC), summing to 61 s.", "BoltzTraP2, band interpolation and Boltzmann transport, 4 runs (7 atoms, 4 bands): from 10 s (80 irreducible k-points) to 19 s (1,513 irreducible k-points) on 4 vCPUs (Intel Xeon), summing to 52 s.", "Together these used 22 vCPU-minutes."]}}